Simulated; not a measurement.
{"formula": "ZnAs", "space_group": "Pbca", "property": "the gap and the moments in a hybrid functional", "method": {"name": "a hybrid functional, starting from the crystal as relaxed in r²SCAN", "program": "dft", "settings": {"hybrid": "B3LYP"}, "run_in": "B3LYP", "as_run": ["The DFT code calculated the crystal as relaxed in r²SCAN, with no atom moved, in B3LYP, which has 20% exact exchange at every range, with parameters fitted to molecules."], "in_general": "Bands and any moments are made self-consistent in the hybrid from the ground state's magnetic order, with atoms held and without spin–orbit coupling. The less a crystal screens, the more exact exchange it needs. In our tests against 125 nonmagnetic solids' measured gaps, HSE06 was mostly nearer where PBE0 gave under 5 eV, which averaged 0.5 too wide. PBE0 was nearer above. Beyond 6.5 eV both fell short. The DFT code gives the levels and the moments, and our own scripts find the band edges among them."}, "notes": ["The DFT code calculated the crystal as relaxed in r²SCAN, with no atom moved, in B3LYP, which has 20% exact exchange at every range, with parameters fitted to molecules."], "values": {"band_gap_by_B3LYP_in_eV": 1.26}, "structure": {"cell": {"a": 5.676, "b": 7.24, "c": 7.563}, "sites": [["Zn", "8c", 0.0361, 0.1149, 0.1333], ["As", "8c", 0.1367, 0.5738, 0.8991]], "relaxed_in": "r²SCAN", "starting_structure": "a measured one from the Crystallography Open Database"}, "notes_on_the_results": {"notes": ["Band gap (B3LYP): 1.26 eV, indirect, from a point near k = (0.45, 0, 0) to a point near k = (0.28, 0.24, 0.12). At their nearest, the two edges' k-points lie 0.30 Å⁻¹ apart. The least direct gap is 1.61 eV, at a point near k = (0.47, 0, 0). r²SCAN's own gap is 0.62 eV, and its least direct gap is 1.03 eV. Here k is in the reciprocal axes of the conventional cell."]}, "run_times": {"this_calculation": ["B3LYP single point (16 atoms, 54 k-points): 26 s on 16 vCPUs (AMD EPYC).", "B3LYP single point with band energies (16 atoms, 54 k-points, bands at 8 k-points): 42 s on 16 vCPUs (AMD EPYC).", "Together these used 18 vCPU-minutes."]}}